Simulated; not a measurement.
{"material": "amorphous SiO₂/largely crystalline HfO₂ with an oxide layer of 75% B and 25% Ti", "family": "dipole layers between amorphous silica and largely crystalline hafnia", "design": {"dopant": "B", "codopant": "Ti", "share": 25}, "added_cations_1e14_per_cm2": {"B": 5.44, "Ti": 1.81}, "method": "Learned potentials made this structure. NEP89 quenched the two films, and PET-MAD relaxed them, and then, with every mass set to 25 u, melted the middle of the stack at 5000 K, held it at 3200 K for 4.5 ps, cooled it to 1400 K in 9 ps and then to 100 K, and relaxed it. r²SCAN at 500 eV (PAW, Γ point, dipole correction) then relaxed it for up to 12 steps, towards 0.12 eV/Å. Atoms tagged 0 stayed where the potentials put them, and those tagged 2 moved as one body. The undoped stacks' and crystalline oxides' values were calculated beforehand in the DFT code, with the same PAW files. A threshold shift is the vacuum step of a blank, which is the same stack with a layer of HfO₂, less this stack's.", "check_against_measurements": "This method missed its check: for six elements, differences between mean shifts were 0.32 V off, where 0.25 was allowed and predicting no change gives 0.44. That supports a large change's direction, and not its size. The other quantities are unchecked. No measured shift was compared for B. Measured with Ti alone, in other stacks: about +0.25 V for 1 nm of its oxide (Maeng et al., Applied Physics Letters 96, 082905, 2010).", "limits": "There is no silicon channel, gate metal or fixed charge, and the layer was put at the interface by hand. The potentials have no explicit long-range electrostatics. PET-MAD's energies favour large dipoles more than r²SCAN's do, so it probably exaggerates differences between layers. The slab's free faces can set its gap. The melt's height is fixed by an assumed volume for each oxide, which the added thickness mostly repeats.", "note": "This is one small glass. Its step scatters from glass to glass by 0.6 to 1.2 V, depending on the layer, so only the mean of many is a prediction. A state's shares are as the DFT code divides it among the atoms, and another division would give other shares.", "zero_of_the_shifts": "The blank only adds HfO₂ to HfO₂, which should shift nothing, yet its vacuum step lies 0.26 ± 0.05 V from that of the stack with no layer, for an unknown cause. So the zero of these shifts is unsure by about that much, and those from the blank were mostly more negative than the measured ones. This layer's mean shift is negative from the blank and positive from the stack with no layer, so the calculation doesn't show which way it moves a threshold.", "threshold_shift_of_all_cells_V": {"mean": -0.088, "standard_error": 0.072, "cells": 128, "mean_from_the_stack_with_no_layer": 0.177}, "r2SCAN": {"vacuum_step_hafnia_less_silica_eV": -1.036, "slab_gap_eV": 3.306, "highest_filled_state_shares": {"O": 0.95, "Si": 0.0, "Hf": 0.05, "B": 0.0, "Ti": 0.0}, "lowest_empty_state_shares": {"O": 0.21, "Si": 0.01, "Hf": 0.0, "B": 0.01, "Ti": 0.76}, "threshold_shift_V": -0.604, "largest_force_left_eV_per_angstrom": 0.385, "dopants": {"B": {"effective_coordination_number": 2.96, "oxygen_bond_angstrom": 1.374, "share_of_its_oxygens_on_Si": 0.44, "share_of_its_oxygens_on_Hf": 0.44}, "Ti": {"effective_coordination_number": 4.36, "oxygen_bond_angstrom": 1.891, "share_of_its_oxygens_on_Si": 0.33, "share_of_its_oxygens_on_Hf": 0.33}}, "Si_O_Si_bridges": 43, "oxygens_on_one_Si": 11, "O_O_bonds": 0}, "HSE06_on_that_structure": {"vacuum_step_hafnia_less_silica_eV": -1.119, "slab_gap_eV": 4.565}, "structure_from_the_learned_potentials": {"cell_angstrom": [10.5, 10.5, 29.0], "elements": "O O Si O Si O Si O O O O Si O Si O O Si O O O O O O Si O O O O Si O O O Si Si Si O O Si O O Si O Si O O Si Si O O Si O Si Si O Si Si O O O O O O O O O O O Si O O Si Si O O Hf Hf O O O Hf Hf O O O O Hf Hf O Hf O Hf Hf O O O O O O O Hf Hf O O O O O O O O O Hf Hf O O O Hf Hf O O Hf O Hf O O O O Hf O Hf Hf O Hf Hf O O O O O Hf O Hf O O O O O O O B O O B Ti O O B O Ti B B O O O B O", "tags": "000011001110110101010000001100001000010110110011101011110100011001001010111221221112122122212111212211112111122112121222212221112221122212121221111111111111111111111", "positions_angstrom": [[2.664, 7.051, 7.596], [5.564, 3.476, 8.068], [6.219, 0.589, 7.098], [2.446, 10.055, 9.008], [5.334, 3.8, 11.824], [7.96, 9.635, 9.978], [6.163, 3.412, 6.567], [1.375, 8.033, 5.563], [4.125, 1.282, 12.593], [5.847, 5.29, 11.635], [1.721, 1.184, 13.941], [8.824, 4.387, 7.385], [5.122, 7.735, 12.187], [5.711, 1.112, 12.287], [7.292, 1.156, 8.21], [0.53, 6.426, 11.925], [5.41, 6.345, 6.074], [4.195, 6.897, 10.008], [6.736, 7.254, 5.764], [0.118, 10.43, 10.009], [0.376, 8.959, 7.815], [8.032, 5.595, 8.065], [9.531, 3.603, 8.625], [0.558, 3.048, 8.648], [3.46, 4.846, 8.646], [6.916, 9.828, 6.363], [4.582, 3.362, 10.487], [5.934, 0.665, 10.705], [0.179, 8.973, 6.217], [4.008, 6.889, 5.38], [3.392, 2.081, 8.668], [5.607, 4.732, 5.75], [0.496, 3.289, 11.824], [7.649, 8.38, 6.555], [3.836, 6.4, 8.523], [9.908, 4.815, 6.245], [5.872, 1.86, 6.101], [6.519, 9.608, 14.7], [5.21, 6.528, 7.672], [1.23, 8.087, 10.109], [9.252, 10.209, 10.805], [7.77, 8.082, 8.166], [5.491, 6.736, 10.989], [9.428, 6.815, 9.85], [9.162, 8.438, 5.918], [3.307, 0.58, 8.045], [7.998, 6.833, 9.104], [6.365, 0.116, 13.408], [0.082, 1.787, 12.27], [0.934, 4.253, 6.139], [5.53, 8.366, 17.651], [4.21, 3.451, 8.931], [7.302, 0.642, 9.818], [3.012, 8.206, 13.767], [1.04, 9.395, 9.191], [4.497, 7.564, 13.675], [0.987, 2.714, 5.518], [1.624, 3.643, 12.962], [1.383, 4.032, 7.669], [1.86, 5.415, 5.506], [4.829, 0.07, 7.794], [0.958, 3.181, 10.236], [8.52, 1.212, 10.821], [2.594, 0.757, 6.59], [7.766, 3.491, 6.586], [6.347, 2.639, 12.311], [0.278, 0.039, 5.71], [2.464, 6.873, 5.976], [6.853, 6.989, 10.205], [0.528, 1.597, 7.899], [10.467, 7.476, 10.867], [1.073, 1.298, 6.369], [4.588, 3.437, 19.927], [4.942, 6.946, 19.954], [9.114, 5.549, 19.474], [2.437, 8.712, 23.2], [0.967, 8.715, 21.806], [5.552, 8.31, 14.617], [8.938, 8.723, 21.599], [2.439, 1.71, 23.199], [0.736, 8.803, 19.408], [10.111, 10.466, 19.844], [10.478, 6.957, 20.004], [1.292, 10.463, 23.62], [4.535, 1.958, 15.166], [2.438, 5.208, 23.197], [10.355, 3.461, 22.084], [10.006, 5.146, 17.653], [7.692, 5.213, 23.184], [3.736, 6.96, 23.569], [5.101, 6.962, 22.094], [3.542, 1.222, 19.202], [3.735, 10.461, 23.575], [0.304, 8.24, 17.63], [0.964, 5.651, 15.469], [4.1, 10.13, 17.676], [8.938, 1.712, 21.602], [7.174, 1.752, 19.201], [0.97, 5.21, 21.801], [5.099, 10.462, 22.096], [3.671, 5.401, 19.462], [7.853, 6.988, 19.06], [2.553, 7.361, 18.971], [2.105, 4.976, 18.267], [3.684, 8.716, 21.614], [9.431, 2.473, 17.616], [5.988, 10.238, 16.13], [1.849, 2.153, 19.052], [0.861, 8.225, 14.795], [6.213, 8.713, 21.8], [5.102, 3.461, 22.093], [8.432, 4.094, 16.461], [10.024, 3.508, 19.926], [6.216, 1.71, 21.807], [4.408, 6.011, 14.122], [10.357, 6.962, 22.082], [1.388, 6.662, 17.146], [8.988, 6.965, 23.552], [6.545, 10.46, 23.618], [7.69, 8.713, 23.185], [8.941, 5.214, 21.599], [6.515, 6.542, 17.747], [1.291, 3.462, 23.62], [8.987, 10.465, 23.562], [3.688, 1.709, 21.613], [2.395, 9.988, 19.504], [9.678, 8.496, 13.872], [2.754, 7.631, 16.072], [7.693, 1.711, 23.19], [10.353, 10.465, 22.087], [3.736, 3.458, 23.569], [4.081, 8.737, 19.346], [9.084, 1.696, 19.455], [6.216, 5.213, 21.799], [6.546, 3.466, 23.615], [1.294, 6.959, 23.615], [7.588, 4.482, 18.516], [8.986, 3.464, 23.555], [0.803, 3.391, 17.984], [3.687, 5.208, 21.613], [6.054, 3.223, 18.538], [0.969, 1.713, 21.805], [6.547, 6.964, 23.613], [4.953, 10.456, 20.038], [4.555, 2.167, 17.561], [9.597, 3.777, 14.959], [1.32, 2.892, 16.188], [10.24, 10.382, 13.502], [9.949, 5.734, 12.544], [9.823, 4.411, 12.157], [6.43, 2.964, 16.441], [3.888, 4.772, 14.063], [0.95, 4.024, 14.835], [7.485, 5.827, 16.227], [9.198, 6.519, 13.335], [5.213, 9.615, 17.078], [4.228, 3.896, 13.022], [3.212, 2.26, 13.878], [2.212, 8.04, 14.885], [5.171, 2.315, 16.289], [9.648, 8.752, 11.663], [8.039, 9.09, 14.78], [3.093, 4.126, 14.923], [0.527, 0.946, 13.273], [5.048, 5.163, 18.027]]}, "structure_after_r2SCAN": {"cell_angstrom": [10.5, 10.5, 29.0], "elements": "O O Si O Si O Si O O O O Si O Si O O Si O O O O O O Si O O O O Si O O O Si Si Si O O Si O O Si O Si O O Si Si O O Si O Si Si O Si Si O O O O O O O O O O O Si O O Si Si O O Hf Hf O O O Hf Hf O O O O Hf Hf O Hf O Hf Hf O O O O O O O Hf Hf O O O O O O O O O Hf Hf O O O Hf Hf O O Hf O Hf O O O O Hf O Hf Hf O Hf Hf O O O O O Hf O Hf O O O O O O O B O O B Ti O O B O Ti B B O O O B O", "tags": "000011001110110101010000001100001000010110110011101011110100011001001010111221221112122122212111212211112111122112121222212221112221122212121221111111111111111111111", "positions_angstrom": [[2.664, 7.051, 7.596], [5.564, 3.476, 8.068], [6.219, 0.589, 7.098], [2.446, 10.055, 9.008], [5.254, 3.808, 11.854], [7.944, 9.662, 10.192], [6.163, 3.412, 6.567], [1.375, 8.033, 5.563], [3.933, 1.309, 12.43], [5.828, 5.276, 11.688], [1.426, 1.049, 13.703], [8.824, 4.387, 7.385], [5.115, 7.695, 12.199], [5.551, 1.119, 12.209], [7.292, 1.156, 8.21], [0.509, 6.329, 11.876], [5.41, 6.345, 6.074], [4.229, 6.884, 10.007], [6.736, 7.254, 5.764], [0.107, 10.369, 10.085], [0.376, 8.959, 7.815], [8.032, 5.595, 8.065], [9.531, 3.603, 8.625], [0.558, 3.048, 8.648], [3.46, 4.846, 8.646], [6.916, 9.828, 6.363], [4.57, 3.377, 10.486], [5.9, 0.734, 10.651], [0.179, 8.973, 6.217], [4.008, 6.889, 5.38], [3.392, 2.081, 8.668], [5.607, 4.732, 5.75], [0.442, 3.396, 11.699], [7.649, 8.38, 6.555], [3.836, 6.4, 8.523], [9.908, 4.815, 6.245], [5.872, 1.86, 6.101], [6.356, 9.603, 14.623], [5.21, 6.528, 7.672], [1.27, 8.039, 10.072], [9.278, 10.293, 11.02], [7.77, 8.082, 8.166], [5.518, 6.713, 10.994], [9.504, 6.723, 9.732], [9.162, 8.438, 5.918], [3.307, 0.58, 8.045], [8.027, 6.827, 9.098], [6.102, 0.079, 13.334], [-0.025, 1.917, 12.033], [0.934, 4.253, 6.139], [5.255, 8.373, 17.522], [4.21, 3.451, 8.931], [7.338, 0.665, 9.84], [2.943, 8.236, 13.669], [1.029, 9.391, 9.213], [4.402, 7.53, 13.645], [0.987, 2.714, 5.518], [1.513, 3.639, 12.911], [1.383, 4.032, 7.669], [1.86, 5.415, 5.506], [4.829, 0.07, 7.794], [1.038, 3.291, 10.185], [8.534, 1.323, 10.724], [2.594, 0.757, 6.59], [7.766, 3.491, 6.586], [6.209, 2.624, 12.398], [0.278, 0.039, 5.71], [2.464, 6.873, 5.976], [6.906, 6.938, 10.236], [0.528, 1.597, 7.899], [10.503, 7.391, 10.788], [1.073, 1.298, 6.369], [4.26, 3.479, 19.752], [4.597, 6.961, 19.793], [8.778, 5.569, 19.3], [2.066, 8.736, 23.026], [0.596, 8.739, 21.632], [5.444, 8.255, 14.629], [8.567, 8.747, 21.425], [2.068, 1.734, 23.025], [0.38, 8.832, 19.226], [9.753, 10.481, 19.652], [10.138, 6.973, 19.824], [0.921, 10.488, 23.446], [4.219, 1.856, 15.017], [2.067, 5.232, 23.023], [9.984, 3.486, 21.91], [9.693, 5.161, 17.483], [7.321, 5.238, 23.01], [3.365, 6.985, 23.395], [4.73, 6.987, 21.92], [3.202, 1.214, 19.003], [3.364, 10.485, 23.4], [-0.027, 8.248, 17.445], [0.726, 5.719, 15.296], [3.836, 10.139, 17.479], [8.567, 1.737, 21.428], [6.814, 1.826, 19.041], [0.599, 5.235, 21.627], [4.728, 10.486, 21.922], [3.342, 5.418, 19.297], [7.532, 7.008, 18.881], [2.225, 7.368, 18.797], [1.772, 4.977, 18.12], [3.313, 8.74, 21.439], [9.098, 2.493, 17.445], [5.832, 10.242, 16.053], [1.518, 2.169, 18.914], [0.718, 8.462, 14.467], [5.843, 8.738, 21.626], [4.731, 3.486, 21.919], [8.143, 4.099, 16.281], [9.665, 3.519, 19.75], [5.845, 1.735, 21.633], [4.23, 5.994, 14.124], [9.986, 6.987, 21.908], [1.087, 6.676, 17.018], [8.618, 6.99, 23.378], [6.174, 10.484, 23.444], [7.32, 8.738, 23.011], [8.571, 5.239, 21.424], [6.219, 6.535, 17.557], [0.92, 3.487, 23.446], [8.616, 10.489, 23.388], [3.317, 1.733, 21.439], [2.054, 9.996, 19.263], [9.487, 8.426, 13.645], [2.422, 7.689, 15.935], [7.322, 1.736, 23.015], [9.982, 10.489, 21.912], [3.365, 3.482, 23.395], [3.755, 8.746, 19.157], [8.713, 1.709, 19.285], [5.845, 5.238, 21.625], [6.176, 3.49, 23.44], [0.923, 6.984, 23.441], [7.246, 4.53, 18.311], [8.615, 3.488, 23.381], [0.476, 3.396, 17.853], [3.317, 5.233, 21.439], [5.697, 3.279, 18.343], [0.599, 1.738, 21.63], [6.176, 6.988, 23.439], [4.593, 10.47, 19.865], [4.209, 2.188, 17.388], [9.37, 3.816, 14.821], [1.053, 2.897, 16.065], [9.858, 10.433, 12.755], [9.874, 5.718, 12.45], [9.708, 4.416, 12.045], [6.079, 2.973, 16.249], [3.713, 4.748, 14.038], [0.72, 4.053, 14.736], [7.201, 5.835, 16.035], [9.103, 6.477, 13.252], [4.981, 9.623, 16.946], [4.072, 3.899, 12.98], [2.967, 2.216, 13.709], [2.035, 8.134, 14.709], [4.84, 2.302, 16.126], [9.605, 8.525, 11.572], [7.91, 9.169, 14.582], [2.901, 4.092, 14.869], [0.318, 0.974, 12.918], [4.707, 5.2, 17.842]]}, "run_times": ["melt and quench of 2 cells with the learned potential PET-MAD, 64 runs (165 atoms): 2,406 to 5,073 s each on 4 vCPUs (AMD EPYC, Intel Xeon).", "r²SCAN relaxation, 128 runs (165 atoms): 118 to 1,093 s each on 16 vCPUs (AMD EPYC, Intel Xeon).", "HSE06 single point, 4 runs (165 atoms): 463 to 652 s each on 16 vCPUs (AMD EPYC, Intel Xeon)."]}